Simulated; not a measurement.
{"formula": "Al2O3", "space_group": "R-3c", "property": "a dopant's or impurity's charge states, levels and formation energy", "of": {"defect": "Mg on Al's site"}, "series": ["Guests on Al's site in Al2O3 (R-3c)", "Mg on Al's site in different crystals"], "results": {"r²SCAN": {"method": {"name": "r²SCAN supercell at one k-point, searched from several starting structures in PBEsol, corrected for its size, and set against HSE06's band edges, with the energies of the states that are stable or nearly so from a larger supercell of 190 atoms", "program": "VASP 6.6.1 for the supercells and the alignment of the band edges, and our DFT code for the host's permittivities, gap in HSE06 and competing phases, with our own scripts for the search, the relaxations and the size correction", "known_error": "As it's run here, 23 levels of single acceptors were 0.20 eV from measured ones on average, or 48% of their mean depth, and mostly too deep. It gave no value for 1 more, which may be the harder ones. The tests of the method as it's run here weren't blind: the calculation, and our rules for which values count, were refined after results on those cases had been seen, though nothing was fitted to them. With earlier builds and no larger supercell, a blind test missed our pass mark on 15 acceptors, whose depths were 0.20 eV from measured ones on average (75% of the mean depth), and mostly too large. Localised holes have come out as much as 0.8 eV too deep, which for Zn in Ga₂O₃ was 108% of the measured depth. Formation energies were checked only for 8 interstitial 3d metals in Si, and were 0.43 eV (16%) from measured ones on average, and mostly too low.", "formation_energies": "They are VASP's, all raised by 0.03 eV, which is our DFT code's difference from it on single points at a charge of −1, each with its own elements. That is because VASP's PAW files here are lighter."}, "values": {"host_band_gap_in_HSE06_eV": 8.11, "stable_charges": [0, -1], "further_charges_may_be_stable": true, "transition_levels": [{"charges": "0/-1", "rests_on": "the carrier's orbital in the distorted cell without it, which avoids self-interaction", "above_valence_band_eV": 1.59, "below_conduction_band_eV": 6.52, "kind": "hole localised at the defect"}], "formation_energy_with_fermi_level_at_valence_band_top_eV": {"+1": 2.59, "0": 2.08, "-1": 3.68}, "formation_energy_with_fermi_level_in_mid_gap_eV": -0.38, "growth_for_these_energies": {"favours_the_defect": "most", "chemical_potentials_from_elements_at_0_K_eV": {"Mg": -5.14, "Al": -6.62}, "in_equilibrium_with": ["O₂ gas at 1000 K and 1 bar", "solid MgAl₂O₄ from the Materials Project"]}, "unpaired_electrons": {"0": 1, "-1": 0}, "capture_of_a_carrier": {"charge_before": 0, "captures": "electron", "zero_phonon_line_eV": 6.52, "relaxation_energy_eV": 1.4, "mean_phonon_energy_meV": 76, "huang_rhys_factor": 18.3, "classical_barrier_to_nonradiative_capture_eV": 4.68, "emission_peak_if_radiative_eV": 5.12, "emission_width_at_300_K_eV": 0.81}}, "bader_charges": {"method": "Bader's partition of r²SCAN's density in our DFT code, on VASP's structures and spins, in units of e. They are usually much smaller than formal charges.", "by_the_cell's_charge": {"−1": {"guest": 1.75, "atom_that_it_replaces": 2.6, "nearest_neighbours": [{"element": "O", "count": 6, "mean_charge": -1.73, "in_the_perfect_crystal": -1.73}]}}}, "second_code": {"method": "Our DFT code repeated the stable states in r²SCAN as single points on VASP's structures and spins, with its own PAW files and its own energies of the elements. It then searched each for a lower electronic state, with the spin free and the atoms held. The structures, the band edges, any change in a larger supercell and any hydrogen-like estimate are taken from the first calculation, so those aren't checked. For a localised carrier only the closed shell at its structure was repeated, since its energy is taken from that.", "levels_above_valence_band": {"(0/−1)": {"VASP_eV": 1.59, "dft_eV": 1.57, "difference_as_percent_of_the_gap": -0.2}}, "formation_energy_from_the_elements_in_mid_gap": {"VASP_eV": 1.07, "dft_eV": 1.1, "difference_as_percent": 2.8}, "search_by_charge": {"−1": "It found no state more than 0.05 eV lower."}}}, "HSE06": {"method": {"name": "HSE06 supercell at one k-point, with the atoms relaxed from where r²SCAN left them after a search in PBEsol, and also from where the other hybrid did, and corrected for its size, with r²SCAN's changes of energy in a larger supercell of 190 atoms", "program": "Our DFT code, after the semilocal runs in VASP 6.6.1, with our own scripts for the search, the relaxations and the size correction", "known_error": "As it's run here, 22 levels of single acceptors were 0.12 eV from measured ones on average, or 29% of their mean depth. It gave no value for 2 more, which may be the harder ones. The tests of the method as it's run here weren't blind: the calculation, and our rules for which values count, were refined after results on those cases had been seen, though nothing was fitted to them. It usually binds a localised hole less deeply than the study in r²SCAN does."}, "values": {"host_band_gap_eV": 8.12, "stable_charges": [1, 0, -1], "further_charges_may_be_stable": true, "transition_levels": [{"charges": "+1/0", "above_valence_band_eV": 0.44, "below_conduction_band_eV": 7.68}, {"charges": "0/-1", "above_valence_band_eV": 0.7, "below_conduction_band_eV": 7.42}], "capture_of_a_carrier": {"charge_before": 0, "captures": "electron", "zero_phonon_line_eV": 7.42, "relaxation_energy_eV": 1.39, "mean_phonon_energy_meV": 76, "huang_rhys_factor": 18.4, "classical_barrier_to_nonradiative_capture_eV": 6.54, "emission_peak_if_radiative_eV": 6.03, "emission_width_at_300_K_eV": 0.8}}}, "DD-RSH-CAM": {"method": {"name": "DD-RSH-CAM supercell at one k-point, with the atoms relaxed from where r²SCAN left them after a search in PBEsol, and from its own state with a further hole, and corrected for its size, with r²SCAN's changes of energy in a larger supercell of 190 atoms", "program": "Our DFT code, after the semilocal runs in VASP 6.6.1, with our own scripts for the search, the relaxations and the size correction", "known_error": "As it's run here, 20 levels of single acceptors were 0.53 eV from measured ones on average, or 122% of their mean depth, and mostly too deep. We count that as a miss. It gave no value for 4 more, which may be the harder ones. The tests of the method as it's run here weren't blind: the calculation, and our rules for which values count, were refined after results on those cases had been seen, though nothing was fitted to them. Localised holes have come out over 1 eV too deep, which for Li in MgO is over 150% of the measured depth."}, "values": {"host_band_gap_eV": 9.99, "stable_charges": [1, 0, -1], "further_charges_may_be_stable": true, "transition_levels": [{"charges": "+1/0", "above_valence_band_eV": 1.59, "below_conduction_band_eV": 8.4}, {"charges": "0/-1", "above_valence_band_eV": 2.13, "below_conduction_band_eV": 7.86}], "capture_of_a_carrier": {"charge_before": 0, "captures": "electron", "zero_phonon_line_eV": 7.86, "relaxation_energy_eV": 1.74, "mean_phonon_energy_meV": 75, "huang_rhys_factor": 23.4, "classical_barrier_to_nonradiative_capture_eV": 5.37, "emission_peak_if_radiative_eV": 6.12, "emission_width_at_300_K_eV": 0.9}}}}, "agreement": "The functionals r²SCAN, HSE06 and DD-RSH-CAM agree that this defect can turn negative (an acceptor level), but not on whether it can also turn positive (a donor level): in r²SCAN it is stable at a charge of 0 and −1; in HSE06 and DD-RSH-CAM at +1, 0 and −1. A level counts here however deep it is, and needn't dope the crystal. Further charges may be stable in each. Of the levels that can be compared, (0/−1) differs most: r²SCAN, HSE06 and DD-RSH-CAM put it 20%, 9% and 21% of the way up their gaps, and differ by 12% of the gap. These results aren't independent: the hybrids start from r²SCAN's structures and spins, from each other's, or from their own with a further hole, and try no other charge, and r²SCAN takes HSE06's band edges.", "formation_energy_from_the_elements_in_mid_gap": {"about": "The guest comes from its element at 0 K, and any atom that it replaces returns to its own, so no compound limits their chemical potentials. The Fermi level is in the middle of HSE06's gap, and each method has its own lowest charge there. The elements have r²SCAN's structures and magnetic orders in each method, but for weak moments and moves worth under 0.05 eV, and any change that r²SCAN found in a larger supercell is added in each, unless the notes on HSE06 say otherwise. Unless it's noted otherwise, the r²SCAN and rev-vdW-DF2 values are VASP's, shifted by our DFT code's difference from it on single points in r²SCAN. The HSE06 value comes from the same code and supercells as its levels, with no dispersion forces. The rev-vdW-DF2 value comes from single points in VASP on r²SCAN's structures and spins, at each charge within 0.5 eV of the lowest in r²SCAN. HSE06's and rev-vdW-DF2's formation energies haven't been checked against measurements.", "r²SCAN": {"program": "VASP, shifted towards our DFT code", "charge": -1, "energy_eV": 1.1}, "HSE06": {"program": "our DFT code", "charge": -1, "energy_eV": 1.08, "by_charge_with_fermi_level_at_valence_band_top_eV": {"+1": 4.0, "0": 4.44, "−1": 5.14}}, "rev-vdW-DF2": {"program": "VASP, shifted towards our DFT code", "charge": -1, "energy_eV": 1.11}, "agreement": {"on_the_sign": "they agree", "spread_eV": 0.03, "spread_as_percent_of_the_mean_size": 3}}, "explaining_quantities": {"about": "These are for the first supercell, and the charges that came out stable, except those whose energy is only an estimate. Each functional relaxes from the last one's structure, and stops once it's predicted to gain under 8 meV more (16 in r²SCAN, after its first step), so distances may be a few hundredths of an Å off its own minimum, or still the last one's. One k-point can split bonds that should be equal, by as much as 6% for a soft centre in a narrow gap, and so a splitting of that size doesn't show a real distortion. A guest's move off its site may be false too. Orbitals are Kohn–Sham ones at the supercell's one k-point, which misses the band edges, and count from that functional's own valence-band top with no correction for the cell's charge, so they aren't transition levels. The nearest atoms needn't all be bonded.", "host_band_edges_on_r²SCAN's_structure_with_the_mean_potentials_aligned": {"r²SCAN": {"valence_band_top_eV": 0.0, "conduction_band_bottom_eV": 7.15}, "HSE06": {"valence_band_top_eV": -0.88, "conduction_band_bottom_eV": 7.23}}, "host_static_permittivity_in_r²SCAN_principal_values": [9.4, 9.4, 11.4], "r²SCAN": {"moments_and_shares": "within VASP's atomic spheres", "nearest_atoms_of_the_replaced_atom_Å": {"O": [1.86, 1.86, 1.86, 1.97, 1.97, 1.97]}, "by_charge": {"0": {"nearest_atoms_Å": {"O": [1.89, 1.94, 1.94, 2.06, 2.09, 2.29]}, "guest_off_its_site_Å": 0.14, "largest_move_of_a_host_atom_Å": 0.19, "percent_of_the_trapped_carrier_on_the_guest": 1}, "-1": {"no_atom_moved_in_this_functional": true, "nearest_atoms_Å": {"O": [1.94, 1.94, 1.94, 2.08, 2.08, 2.09]}, "guest_off_its_site_Å": 0.06, "largest_move_of_a_host_atom_Å": 0.12, "the_cell's_moment_μB": 0, "highest_filled_orbital": {"eV": 0.13, "percent_on_the_guest": 1}, "lowest_empty_orbital": {"eV": 8.17, "percent_on_the_guest": 0}}}}, "HSE06": {"moments_and_shares": "Hirshfeld's and Voronoi's, in our DFT code", "nearest_atoms_of_the_replaced_atom_Å": {"O": [1.86, 1.86, 1.86, 1.97, 1.97, 1.97]}, "by_charge": {"+1": {"nearest_atoms_Å": {"O": [1.86, 1.92, 1.94, 1.95, 2.07, 2.2]}, "guest_off_its_site_Å": 0.24, "largest_move_of_a_host_atom_Å": 0.82, "the_cell's_moment_μB": 0, "highest_filled_orbital": {"eV": -0.05, "percent_on_the_guest": 1}, "lowest_empty_orbital": {"eV": 5.52, "percent_on_the_guest": 0}}, "0": {"nearest_atoms_Å": {"O": [1.9, 1.94, 1.94, 2.06, 2.1, 2.3]}, "guest_off_its_site_Å": 0.14, "largest_move_of_a_host_atom_Å": 0.2, "the_cell's_moment_μB": 1, "moment_on_the_guest_μB": 0.01, "highest_filled_orbital": {"eV": 0.0, "percent_on_the_guest": 1}, "lowest_empty_orbital": {"eV": 1.42, "percent_on_the_guest": 2}}, "-1": {"no_atom_moved_in_this_functional": true, "nearest_atoms_Å": {"O": [1.94, 1.94, 1.94, 2.08, 2.08, 2.09]}, "guest_off_its_site_Å": 0.06, "largest_move_of_a_host_atom_Å": 0.12, "the_cell's_moment_μB": 0, "highest_filled_orbital": {"eV": 0.09, "percent_on_the_guest": 1}, "lowest_empty_orbital": {"eV": 9.16, "percent_on_the_guest": 1}}}}, "DD-RSH-CAM": {"moments_and_shares": "Hirshfeld's and Voronoi's, in our DFT code", "nearest_atoms_of_the_replaced_atom_Å": {"O": [1.86, 1.86, 1.86, 1.97, 1.97, 1.97]}, "by_charge": {"+3": {"is_settled": false, "nearest_atoms_Å": {"O": [1.81, 1.82, 1.96, 1.97, 2.06, 2.29]}, "guest_off_its_site_Å": 0.62, "largest_move_of_a_host_atom_Å": 1.47, "the_cell's_moment_μB": 0, "highest_filled_orbital": {"eV": -0.22, "percent_on_the_guest": 1}, "lowest_empty_orbital": {"eV": 7.74, "percent_on_the_guest": 0}}, "+1": {"nearest_atoms_Å": {"O": [1.86, 1.92, 1.94, 1.94, 2.07, 2.21]}, "guest_off_its_site_Å": 0.24, "largest_move_of_a_host_atom_Å": 0.83, "the_cell's_moment_μB": 0, "highest_filled_orbital": {"eV": -0.08, "percent_on_the_guest": 1}, "lowest_empty_orbital": {"eV": 8.24, "percent_on_the_guest": 1}}, "0": {"nearest_atoms_Å": {"O": [1.89, 1.94, 1.95, 2.07, 2.11, 2.33]}, "guest_off_its_site_Å": 0.17, "largest_move_of_a_host_atom_Å": 0.21, "the_cell's_moment_μB": 1, "moment_on_the_guest_μB": 0.01, "highest_filled_orbital": {"eV": -0.05, "percent_on_the_guest": 1}, "lowest_empty_orbital": {"eV": 4.47, "percent_on_the_guest": 2}}, "-1": {"nearest_atoms_Å": {"O": [1.95, 1.95, 1.95, 2.09, 2.09, 2.09]}, "guest_off_its_site_Å": 0.07, "largest_move_of_a_host_atom_Å": 0.13, "the_cell's_moment_μB": 0, "highest_filled_orbital": {"eV": 0.05, "percent_on_the_guest": 1}, "lowest_empty_orbital": {"eV": 11.11, "percent_on_the_guest": 1}}}}}, "structure": {"host": {"relaxed_in": "r²SCAN", "relaxed_by": "our DFT code", "cell": {"a": 4.759, "c": 12.996}, "sites": [["Al", "12c", 0, 0, 0.1481], ["O", "18e", 0.3064, 0, 0.25]], "starting_structure": "a measured one from the Crystallography Open Database"}, "defect_in_r²SCAN": {"supercell_vectors_Å": [[-4.759, -8.244, 0.0], [-9.519, 0.0, 0.0], [-4.759, -2.748, -8.664]], "the_16_nearest_atoms_from_the_guest_by_charge_Å": {"0": [["O", -1.73, 0.11, -0.77], ["O", 0.87, -1.58, -0.71], ["O", 1.08, 1.43, -0.74], ["O", -0.67, 1.25, 1.49], ["O", -0.63, -1.31, 1.5], ["O", 1.68, 0.01, 1.55], ["Al", -2.3, 1.34, 0.6], ["Al", 0.01, -0.04, 2.76], ["Al", 0.09, -2.75, 0.6], ["Al", 2.5, 1.43, 0.52], ["O", -1.57, 2.61, -0.72], ["Al", -2.33, -1.39, -1.57], ["Al", 0.08, 2.73, -1.56], ["O", -1.38, -2.75, -0.72], ["Al", 2.46, -1.41, -1.56], ["O", 3.18, 0.09, -0.71]], "-1": [["O", 0.99, 1.46, -0.81], ["O", -1.76, 0.13, -0.81], ["O", 0.77, -1.59, -0.81], ["O", 1.5, 0.01, 1.44], ["O", -0.77, 1.3, 1.44], ["O", -0.74, -1.31, 1.44], ["Al", 0.0, 0.0, 2.66], ["Al", -2.36, 1.36, 0.54], ["Al", 2.36, 1.37, 0.54], ["Al", 0.0, -2.72, 0.54], ["Al", 0.01, 2.75, -1.62], ["Al", -2.39, -1.37, -1.62], ["Al", 2.38, -1.38, -1.62], ["O", -1.65, 2.64, -0.78], ["O", 3.11, 0.11, -0.78], ["O", -1.46, -2.75, -0.78]]}}}, "notes": {"on all the methods": ["Charges from +3 to −1 were calculated, in a supercell of 80 atoms whose images lie 9.5 Å apart. There, at one mean-value k-point, away from Γ, VASP relaxed 35 defect structures with PBEsol, and then, with r²SCAN, the best at each charge that the defect held. A relaxation stops, often at its first step in the second functional, once it is predicted to gain under 4 meV more in the first or 8 meV in the second (16 after its first step), and that gain is counted. One that runs out of steps may have up to 50 meV left. The size correction (after Kumagai and Oba) uses a static permittivity of 9.4 to 11.4 by axis. Of the structures in PBEsol, 4 began from random distortions, at a charge of −1. Where PBEsol left other forms near the best there, the lowest few were relaxed in r²SCAN too. That stage found no clearly lower state that is counted.", "Only the nearest neighbours are listed, so longer bonds may be left out.", "Every value leaves out spin–orbit coupling, which in r²SCAN hardly changes the host's gap.", "The host was relaxed with its symmetry kept. On a coarser k-mesh that both codes took, VASP's gap with the supercell's PAW files differs from our DFT code's in HSE06 by −0.025 eV (−0.3%), and in DD-RSH-CAM by −0.117 eV (−1.2%). The conduction-band bottom is set by our DFT code's gap, so depths below it from VASP's cells would change by as much against VASP's own.", "DD-RSH-CAM's share of exact exchange comes from the electronic permittivity in r²SCAN, and wasn't made self-consistent. Fitted to the screening in the random-phase approximation on r²SCAN's bands, its inverse range is 1.56 Å⁻¹.", "The search can still miss a lower structure. In 91 settled defects of a random sample, twelve further random starting structures at each charge that they held lowered the least energy at some Fermi level by over 0.1 eV in 11, in r²SCAN's first supercell. The median of those falls was 0.4 eV (17% of the gap), and the largest 1.9 eV. Counting unstable charges too, 27 of 424 states fell by over 0.1 eV. This record's values include no such further random structures.", "To scale any error here, 0.1 eV is 1.2% of this crystal's gap in HSE06. The tests and other runs of ours that the methods' notes cite mostly used earlier builds of the programs."], "on r²SCAN": ["Aligned by the mean electrostatic potential, HSE06's valence-band top lies 0.88 eV below r²SCAN's, and its conduction-band bottom 0.07 eV above r²SCAN's, whose gap is 7.15 eV with the supercell's settings. Unless it is said below, a deep level stays put while those edges move, so its depth changes by that edge's shift.", "With r²SCAN, VASP also relaxed the states that are stable or nearly so in a larger supercell, of 190 atoms whose images lie 12.7 Å apart, and corrected them likewise. That changed their energies by −0.02 eV at 0 with the hole trapped and −0.02 eV at −1. The results include those changes, while the structures and the relaxation that follows a capture are the first cell's. Any other charge takes the change of the nearest one that was repeated without a trapped carrier. Counting from the valence-band top, the first cell alone gave (0/−1) at 1.60 eV.", "At the level (0/−1) the hole is localised on a single O (one with 3 Al and 1 Mg neighbours). Its energy is taken from the orbital that it empties, in the distorted cell with that orbital filled, since r²SCAN would spread it out, and moves with the valence-band top from r²SCAN to HSE06. It isn't known whether the defect can turn positive, since no starting structure put a second hole into the first one's distortion.", "At a charge of −1, it has 6 O at 1.94 to 2.09 Å, where Al had 6 O at 1.86 to 1.97 Å. At a charge of 0 the defect has the localised hole. 76% of its orbital is on one O, with 8% on another O nearby. The first O's 3 bonds to Al, of 1.82 to 1.93 Å, lengthen by between 0.07 and 0.13 Å, and its bond to Mg, of 2.08 Å, lengthens by 0.21 Å.", "At a charge of +1 it or the atoms near it can rearrange, but the best such structure that was found misses being stable by 0.51 eV where it comes nearest: it has 6 O at 1.85 to 2.18 Å, where Al had 6 O at 1.86 to 1.97 Å, and one O atom has moved 0.8 Å off its site, and two O have formed a bond of 1.55 Å.", "At a charge of 0 the defect can capture an electron from the conduction-band bottom, which frees 6.52 eV. The atoms then move, by 1.4 amu^½ Å in mass-weighted distance, and give 1.40 eV to phonons, so the emission peaks at 5.12 eV. Of that relaxation, 0.45 eV is the correction for the cell's size, mostly for the ions' polarisation beyond it. The motion and its forces are only those within the cell. By the forces that set off that motion, the phonons' mean energy is 76 meV, and so the Huang–Rhys factor is 18. That makes the band 0.77 eV wide at half its height in the cold, and 0.81 eV at 300 K. The two states' parabolas cross 4.7 eV up, which is the classical barrier to capture without light. Any error in HSE06's gap passes into these energies. Stiff modes rule the phonons' mean energy, so the Huang–Rhys factor is a lower bound. In our tests of an earlier version of this method in GaN, emission peaks were 0.15 to 0.9 eV too low, or 4 to 26% of its gap.", "By this method a hole also traps itself in the perfect crystal, by 0.80 eV, so no more than the rest of its depth binds it to the defect.", "With the Fermi level at the valence-band top, the formation energy is 3.75 eV at a charge of +2. By these runs that charge is never stable, and in a larger cell the defect may not keep it.", "O₂ is taken as no richer than at 1000 K and 1 bar, and all else is at 0 K. With the Fermi level less than 4.43 eV below the conduction-band bottom its energy is below zero, so it would form until it had pushed the Fermi level back.", "HSE06 often makes so wide a gap too narrow, by a few tenths of an eV or, in the widest, by over 2 eV, so levels may lie further from one edge or both than is given, and one just inside the true gap may be missed. The edges' error also passes into the formation energies of charged states, and of those with a shallow or localised carrier.", "The chemical potentials rest on energies at 0 K in r²SCAN, by our DFT code, of the elements, the host and any competing phases, each relaxed within its symmetry and searched for lower magnetic states in small cells. Those phases were picked from lists of known and predicted crystals by earlier calculations and learned potentials' estimates, so one may have been missed. Unmeasured cells that seem to be only the host with a little of the guest weren't counted."], "on HSE06": ["Our DFT code then relaxed the perfect cell and seven of the defect's structures in HSE06, on the same lattice. The perfect cell's atoms hardly moved. The valence-band top and the gap of 8.12 eV are HSE06's by our DFT code for the crystal's own cell, whose atoms were relaxed likewise, but on a k-mesh and with its symmetry kept. That widened the gap by 0.01 eV.", "At each structure's end our DFT code searched for a lower electronic state, with the net spin free. The atoms were held in that search, so it can miss a state that is lower only once they have moved. For the states that count it found none more than 0.03 eV lower.", "At a charge of +3 the defect was also relaxed from the structure and spin that it first had in DD-RSH-CAM, which gave the state that counts, whose gain on relaxing is from there.", "With r²SCAN, VASP also relaxed the states that are stable or nearly so in a larger supercell, of 190 atoms whose images lie 12.7 Å apart, and corrected them likewise. That changed their energies by −0.02 eV at 0 and −0.02 eV at −1. HSE06 wasn't run in that cell, and its energies at those charges are given the same changes. Any other charge takes the change of the nearest one that was repeated without a trapped carrier. Where its own hole is spread and not trapped, that state takes the change of the one without it.", "As the Fermi level rises through the gap, the defect's charge goes from +1 to 0, then −1. (+1/0) lies 0.44 eV above the valence-band top and 7.68 eV below the conduction-band bottom. (0/−1) lies 0.70 eV above the valence-band top and 7.42 eV below the conduction-band bottom.", "Counting from the valence-band top, the study from r²SCAN's energies, in HSE06's gap of 8.11 eV on r²SCAN's structure, has (0/−1) at 1.59 eV. That study's energy at a charge of 0 isn't plain r²SCAN's, whose self-interaction tends to spread a carrier. The trapped hole's energy is taken from its orbital, as calculated in the same structure without that carrier.", "At a charge of −1, it has 6 O at 1.94 to 2.09 Å, where Al had 6 O at 1.86 to 1.97 Å. At a charge of 0, with one unpaired electron and 69% of the atoms' spin on one O, it has 6 O at 1.90 to 2.30 Å, where Al had 6 O at 1.86 to 1.97 Å. At a charge of +1, it has 6 O at 1.86 to 2.20 Å, where Al had 6 O at 1.86 to 1.97 Å, and one O atom has moved 0.8 Å off its site, and two O have formed a bond of 1.48 Å.", "The defect's own relaxation in HSE06 gained 0.05 eV at +3, 0.11 eV at +2, 0.04 eV at +1, 0.01 eV at 0 and 0.00 eV at −1. With self-interaction taken out, the study in r²SCAN traps a hole 1.59 eV from the valence-band top, at a charge of 0. Methods can differ by half an eV or more on such a carrier, even on one structure.", "At a charge of 0 the defect can capture an electron from the conduction-band bottom, which frees 7.42 eV. The atoms then move, by 1.5 amu^½ Å in mass-weighted distance, and give 1.39 eV to phonons, so the emission peaks at 6.03 eV. Of that relaxation, 0.43 eV is the correction for the cell's size, mostly for the ions' polarisation beyond it. The motion and its forces are only those within the cell. By the forces that set off that motion, the phonons' mean energy is 76 meV, and so the Huang–Rhys factor is 18. That makes the band 0.76 eV wide at half its height in the cold, and 0.80 eV at 300 K. The two states' parabolas cross 6.5 eV up, which is the classical barrier to capture without light. Any error in HSE06's gap passes into these energies. Stiff modes rule the phonons' mean energy, so the Huang–Rhys factor is a lower bound. This hybrid's light, as it's calculated here, wasn't checked against measurement.", "No starting structure put a second hole into the first one's distortion, so a state with two may lie lower than any here, which would deepen its level or add one.", "In the study in r²SCAN, the last hole at a charge of +1 is bound hardly more deeply, if at all, than one that traps itself in the perfect crystal, which gains 0.80 eV with its self-interaction avoided. So it may belong or pass to the host, and that charge may not be stable. HSE06 often makes so wide a gap too narrow, by a few tenths of an eV or, in the widest, by over 2 eV, so levels may lie further from one edge or both than is given, and one just inside the true gap may be missed.", "The search can miss holes that are trapped on separate anions, and the hybrid was given a further start for them only where its notes say so, on one choice of atoms. So a state with several holes may lie lower than any here, by some tenths of an eV or more, which would move or add levels on the valence band's side.", "This Mg has no valence electron left to give once the defect's charge is −1, so at +1 the further holes are on the host's atoms."], "on DD-RSH-CAM": ["Our DFT code then relaxed the perfect cell and seven of the defect's structures in DD-RSH-CAM, on the same lattice. The perfect cell's atoms hardly moved. The valence-band top and the gap of 9.99 eV are DD-RSH-CAM's by our DFT code for the crystal's own cell, whose atoms were relaxed likewise, but on a k-mesh and with its symmetry kept. That widened the gap by 0.01 eV. DD-RSH-CAM's share of exact exchange falls from 100% at short range to 32% at long range, which is the inverse of the crystal's electronic permittivity, and is half way between at 0.3 Å.", "At a charge of +3, some of the holes are in a bond between the host's own O atoms. In DD-RSH-CAM the lowest such bond that we found in the perfect crystal, calculated likewise, has its own level (+2/0) 1.26 eV above the valence-band top. The defect's state in DD-RSH-CAM lies 1.20 eV higher than it would with such holes in such bonds far away (by that bond's energy in the first supercell), so they are taken as the host's, and that method counts no charge from +3 up. Whether a charge more positive than +1 is stable isn't known.", "At each structure's end our DFT code searched for a lower electronic state, with the net spin free. The atoms were held in that search, so it can miss a state that is lower only once they have moved. For the states that count it found none more than 0.03 eV lower.", "At a charge of +1 the defect was also relaxed from this hybrid's state at a charge of 0, with a further hole put on another O nearby, which gave no clearly lower state with that hole trapped.", "With r²SCAN, VASP also relaxed the states that are stable or nearly so in a larger supercell, of 190 atoms whose images lie 12.7 Å apart, and corrected them likewise. That changed their energies by −0.02 eV at 0 and −0.02 eV at −1. DD-RSH-CAM wasn't run in that cell, and its energies at those charges are given the same changes. Any other charge takes the change of the nearest one that was repeated without a trapped carrier. Where its own hole is spread and not trapped, that state takes the change of the one without it.", "As the Fermi level rises through the gap, the defect's charge seems to go from +3 to +1, then 0, then −1. (+3/+1) isn't settled, and came out 0.69 eV above the valence-band top and 9.30 eV below the conduction-band bottom. It takes more than one electron at once (negative U), and there the charge +2 lies 0.70 eV higher. (+1/0) lies 1.59 eV above the valence-band top and 8.40 eV below the conduction-band bottom. (0/−1) lies 2.13 eV above the valence-band top and 7.86 eV below the conduction-band bottom.", "Counting from the valence-band top, the study from r²SCAN's energies, in HSE06's gap of 8.1 eV, has (0/−1) at 1.59 eV. That puts (0/−1) 6.52 eV below HSE06's conduction-band bottom. That study's energy at a charge of 0 isn't plain r²SCAN's, whose self-interaction tends to spread a carrier. The trapped hole's energy is taken from its orbital, as calculated in the same structure without that carrier.", "At a charge of −1, it has 6 O at 1.95 to 2.09 Å, where Al had 6 O at 1.86 to 1.97 Å. At a charge of 0, with one unpaired electron and 82% of the atoms' spin on one O, it has 5 O at 1.89 to 2.11 Å, where Al had 6 O at 1.86 to 1.97 Å (of which 1 O is now 2.33 Å away). At a charge of +1, it has 6 O at 1.86 to 2.21 Å, where Al had 6 O at 1.86 to 1.97 Å, and one O atom has moved 0.8 Å off its site, and two O have formed a bond of 1.46 Å. At a charge of +3, it has 5 O at 1.81 to 2.06 Å, where Al had 6 O at 1.86 to 1.97 Å (of which 1 O is now 2.29 Å away), and lies 0.6 Å off the site, and one O atom has moved 1.5 Å off its site, and two O have formed a bond of 1.39 Å.", "The defect's own relaxation in DD-RSH-CAM gained 2.80 eV at +3, 0.36 eV at +2, 0.11 eV at +1, 0.04 eV at 0 and 0.01 eV at −1. With self-interaction taken out, the study in r²SCAN traps a hole 1.59 eV from the valence-band top, at a charge of 0. Methods can differ by half an eV or more on such a carrier, even on one structure.", "At a charge of 0 the defect can capture an electron from the conduction-band bottom, which frees 7.86 eV. The atoms then move, by 1.8 amu^½ Å in mass-weighted distance, and give 1.74 eV to phonons, so the emission peaks at 6.12 eV. Of that relaxation, 0.46 eV is the correction for the cell's size, mostly for the ions' polarisation beyond it. The motion and its forces are only those within the cell. By the forces that set off that motion, the phonons' mean energy is 75 meV, and so the Huang–Rhys factor is 23. That makes the band 0.85 eV wide at half its height in the cold, and 0.90 eV at 300 K. The two states' parabolas cross 5.4 eV up, which is the classical barrier to capture without light. Any error in DD-RSH-CAM's gap passes into these energies. Stiff modes rule the phonons' mean energy, so the Huang–Rhys factor is a lower bound. This hybrid's light, as it's calculated here, wasn't checked against measurement.", "In the study in r²SCAN, the last hole at a charge of +1 is bound hardly more deeply, if at all, than one that traps itself in the perfect crystal, which gains 0.80 eV with its self-interaction avoided. So it may belong or pass to the host, and that charge may not be stable. In our tests on oxides of Zn, Cd or main-group metals, DD-RSH-CAM's gap was usually wider than the measured one, in nine of them by 0.7 eV on average. So this gap may be too wide, and levels may lie nearer one edge or both than is given.", "The search can miss holes that are trapped on separate anions, and the hybrid was given a further start for them only where its notes say so, on one choice of atoms. So a state with several holes may lie lower than any here, by some tenths of an eV or more, which would move or add levels on the valence band's side.", "This Mg has no valence electron left to give once the defect's charge is −1, so at +1 and +3 the further holes are on the host's atoms."]}, "run_times": ["HSE06 single point, with a search for lower states, in our DFT code (80 atoms): 145 s on 8 vCPUs (AMD EPYC).", "HSE06 relaxation, with a search for lower states, in our DFT code (80 atoms): 60 s on 8 vCPUs (AMD EPYC).", "HSE06 band edges of the host in our DFT code (10 atoms): 10 s on 16 vCPUs (AMD EPYC).", "HSE06 relaxation of the host's own cell in our DFT code (10 atoms): 27 s on 8 vCPUs (Intel Xeon).", "HSE06 band edges of the host in our DFT code (10 atoms): 23 s on 8 vCPUs (AMD EPYC).", "HSE06 relaxation, with a search for lower states, in our DFT code, 7 runs (80 atoms): 15 to 36 s each on one H200.", "DD-RSH-CAM single point, with a search for lower states, in our DFT code (80 atoms): 190 s on 8 vCPUs (AMD EPYC).", "DD-RSH-CAM relaxation, with a search for lower states, in our DFT code, 2 runs (80 atoms): 142 to 2,092 s each on 8 vCPUs (AMD EPYC, Intel Xeon).", "DD-RSH-CAM band edges of the host in our DFT code (10 atoms): 16 s on 16 vCPUs (AMD EPYC).", "DD-RSH-CAM relaxation of the host's own cell in our DFT code (10 atoms): 128 s on 8 vCPUs (Intel Xeon).", "DD-RSH-CAM band edges of the host in our DFT code (10 atoms): 110 s on 8 vCPUs (Intel Xeon).", "DD-RSH-CAM relaxation, with a search for lower states, in our DFT code (80 atoms): 27 s on one H100.", "DD-RSH-CAM relaxation, with a search for lower states, in our DFT code, 5 runs (80 atoms): 21 to 41 s each on one H200.", "HSE06 single point, with a search for lower states, in our DFT code (80 atoms): 15 s on one H200.", "DD-RSH-CAM single point, with a search for lower states, in our DFT code (80 atoms): 14 s on one H200.", "HSE06 single point of a reference in our DFT code, 2 runs (1 to 2 atoms): 11 to 24 s each on 8 vCPUs (AMD EPYC).", "r²SCAN single point, with a search for lower states, in our DFT code, 3 runs (80 atoms): 30 to 47 s each on 8 vCPUs (AMD EPYC, Intel Xeon).", "r²SCAN single point of a reference in our DFT code, 2 runs (1 to 2 atoms): 3 to 4 s each on 8 vCPUs (AMD EPYC)."]}